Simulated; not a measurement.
{"formula": "Y2RuPt3Ga4", "space_group": "P-4m2", "property": "orbital make-up of the electronic states", "method": {"name": "r²SCAN, with Löwdin's projections of the states", "program": "our DFT code", "known_error": "In our tests on 61 crystals, our DFT code and VASP agreed within 0.05 eV on a centre and 1 point on a share nine times in ten, but another choice of orbitals often changes a share by 10 to 60% of itself, and typically moves a centre by 0.1 eV, or by 0.3 for an early metal's d and 0.7 for a metal's p."}, "notes": ["Our DFT code projects the states on free atoms' orbitals, made orthogonal by Löwdin's method, and our own script averages over energy, so counts and shares are approximate.", "A shell's centre is the mean energy of the middle 80% of its filled states, over all its element's atoms, and its marks are the means around their 10% and 90% points. Its count includes its share of the bonds, so a formally empty shell has one too.", "Energies are from the Fermi level, and states are counted down to −12 eV, or −17 for Y 4d, Ga 4s and Ga 4p. A shell may have gaps between its marks, so its centre is a mean and needn't be a level. Weight in a distant band can pull a mark far out, and the centre too.", "Densities of states are of both spins, and are converged to about 5%, except beside narrow peaks and in dips. Those at the Fermi level are averaged over about 0.1 eV, so beside a steep edge they take in its tail.", "The rest of the states lies in shells that aren't named, such as most elements' outer s, or in no orbital, as between the atoms. Most metals' empty p shells aren't projected on, so their neighbours' counts and shares take in part of that weight.", "The d shell of Y is wide enough to take in part of the neighbours' states, so its weight in the filled states and at the Fermi level can be too high.", "These states are calculated without spin–orbit coupling, which would split Pt 5d."], "values": {"filled_shells": {"Y 4d": {"electrons_per_atom": 1.8, "centre_eV": -2.74, "lower_mark_eV": -7.0, "upper_mark_eV": -0.3}, "Ru 4d": {"electrons_per_atom": 7.5, "centre_eV": -1.94, "lower_mark_eV": -4.5, "upper_mark_eV": -0.8}, "Pt 5d": {"electrons_per_atom": 9.0, "centre_eV": -3.85, "lower_mark_eV": -5.4, "upper_mark_eV": -2.2}, "Ga 4s": {"electrons_per_atom": 1.1, "centre_eV": -7.14, "lower_mark_eV": -9.4, "upper_mark_eV": -2.1}, "Ga 4p": {"electrons_per_atom": 2.2, "centre_eV": -3.47, "lower_mark_eV": -6.9, "upper_mark_eV": -0.6}}, "states_at_the_fermi_level_per_eV_per_atom": 0.43, "mean_states_per_eV_per_atom_in_ranges_from_the_fermi_level": {"−1.5 to 0 eV": 0.53, "−0.3 to 0 eV": 0.47, "0 to 0.3 eV": 0.5, "0 to 1.5 eV": 0.45}, "shares_at_the_fermi_level_percent": {"Ga 4p": 34, "Y 4d": 29, "Pt 5d": 14, "Ru 4d": 11, "Ga 4s": 4, "the rest": 8}, "states_at_the_fermi_level_per_eV_per_atom_of_its_element": {"Y 4d": 0.64, "Ru 4d": 0.5, "Pt 5d": 0.2, "Ga 4s": 0.044, "Ga 4p": 0.37}}, "structure": {"cell": {"a": 4.25, "c": 10.099}, "sites": [["Y", "2g", 0, 0.5, 0.2364], ["Ru", "1a", 0, 0, 0], ["Pt", "1b", 0.5, 0.5, 0], ["Pt", "2g", 0, 0.5, 0.6328], ["Ga", "1c", 0.5, 0.5, 0.5], ["Ga", "1d", 0, 0, 0.5], ["Ga", "2g", 0, 0.5, 0.8742]], "relaxed_in": "r²SCAN", "starting_structure": "a calculated one from the Alexandria database"}, "ground_state": {"method": "r²SCAN", "program": "our DFT code", "energy_above_hull_meV_per_atom": 26, "magnetic_order": "none"}, "notes_on_the_results": {"notes": ["Within 1.5 eV of the Fermi level the density of states, per eV and atom and averaged over about 0.1 eV, is highest (0.75) at −1.10 eV. Within 1.5 eV of the Fermi level it is lowest (0.41) at +1.10 eV."]}, "run_times": {"this_property": ["Our DFT code, r²SCAN single point with density of states (10 atoms, 256 k-points, 1,792-point k-mesh for the density of states): 31 s on 16 vCPUs (AMD EPYC)."]}}